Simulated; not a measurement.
{"formula": "FeSe4O10", "space_group": "Pnc2", "property": "refractive index and optical absorption", "method": {"name": "r²SCAN+U by independent particles, moved to HSE06's gap, without excitons, local fields, phonons or spin–orbit coupling", "program": "dft", "known_error": "We have no test on magnets, and in our tests on 54 other crystals with direct gaps over 1.2 eV, it missed the refractive index measured below the gap by 3% on average."}, "notes": ["HSE06 can hold up moments and open a false gap in a compound that is really a metal, as many with one d electron or a mixed valence are.", "The onsets share the error of HSE06's gap. In our tests on 44 magnetic insulators of 3d metals, HSE06 missed the measured gap, mostly an edge of absorption, by 0.7 eV on average, and was usually too wide.", "The remaining notes are on the crystal's structure and ground state.", "In our tests on oxides, the gap in r²SCAN with a U missed measured ones by 0.5 eV on average, and was about as often too wide as too narrow.", "r²SCAN+U can choose the wrong magnetic order, or give one to a crystal that really has none."], "caution": "Some of these results are doubtful; see the notes after them.", "values": {"refractive_index_at_long_wavelengths": 3.74, "electronic_permittivity": 14.0, "refractive_index_at_589_nm": 1.63, "refractive_index_at_589_nm_by_polarisation": {"along a": 1.02, "along b": 1.81, "along c": 1.9}, "birefringence_at_long_wavelengths": 1.949, "birefringence_at_589_nm": 0.887, "abbe_number": null, "onset_of_direct_absorption_at_1_per_μm_eV": 0.54, "onset_above_band_gap_eV": 0.0, "onset_of_direct_absorption_at_10_per_μm_eV": 0.58, "direct_absorption_at_589_nm_per_μm": 5.5, "efficiency_of_an_ideal_solar_cell_0.5_μm_thick_by_direct_absorption_percent": 16.6}, "structure": {"cell": {"a": 5.878, "b": 6.921, "c": 10.375}, "sites": [["Fe", "2a", 0, 0, 0], ["Se", "4c", 0.2256, 0.1481, 0.2945], ["Se", "4c", 0.2822, 0.6427, 0.1142], ["O", "2a", 0, 0, 0.3688], ["O", "2b", 0.5, 0, 0.5281], ["O", "4c", 0.1226, 0.1762, 0.1446], ["O", "4c", 0.1642, 0.142, 0.8626], ["O", "4c", 0.2669, 0.6779, 0.5062], ["O", "4c", 0.4196, 0.7357, 0.2394]], "relaxed_in": "r²SCAN+U (U = 2.5 eV on Fe)", "starting_structure": "a calculated one from the Materials Project"}, "ground_state": {"method": "r²SCAN+U", "program": "dft", "energy_above_hull_meV_per_atom": 98, "magnetic_order": "antiferromagnetic"}, "notes_on_the_results": {"notes": ["Every transition is moved up by 0.30 eV, which makes the least direct gap 0.54 eV, as in HSE06. That is also its band gap.", "The transition across r²SCAN+U's least direct gap is weak: its Kane energy 2|p|²/m is 0.13 eV, as a mean over polarisations (0.00 along a, 0.38 along b and 0.00 along c). No transition at that point up to 3.0 eV higher has a mean Kane energy of 1 eV. But absorption is strong just above that gap, so the transition across the least direct gap doesn't describe the edge.", "The polarisations' onsets lie close together: their spread, from where one reaches 1 per μm to where all do, is 0.01 eV.", "Up to 8 eV, the mean ε₂, smoothed by 0.1 eV, has peaks of 24 at 0.7 eV and 1.9 at 3.7 eV.", "Light of 589 nm lies above the direct gap, so the index there is the real part of a complex one, which we haven't tested and which can change fast with the wavelength. The mean index rises by 0.4010 from 656 to 486 nm, for an Abbe number of 1.6, which doesn't count, since the crystal absorbs at or near those wavelengths.", "Sunlight (AM1.5G) offers 65.4 mA/cm² above the band gap of 0.54 eV, of which a film 500 nm thick on a mirror, with no reflection at its front, absorbs 65.3. With only the radiative loss of a perfect absorber with that gap, a film's efficiency would be 16.6%. That is as uncertain as the absorption near the edge.", "The shift exceeds the gap that it corrects, so the strength of the absorption near the edge is uncertain. Where that absorption is strong, the index is uncertain too, even at long wavelengths. In a magnet one shift for all transitions is crude, and those within an ion's own shell, which colour many such crystals, are missing."]}, "run_times": {"this_property": ["HSE06 single point with band energies, 2 runs (60 atoms, 8 k-points, bands at 3 k-points, spin-polarised): 2.1 to 2.5 min each on 32 vCPUs (AMD EPYC).", "PBEsol+U single point, 2 runs (60 atoms, 4 k-points, spin-polarised): 16 to 21 s each on 4 vCPUs (AMD EPYC).", "PBEsol+U search for the lowest filling of the orbitals (60 atoms, 4 k-points, spin-polarised, light settings): 42 s on 4 vCPUs (AMD EPYC).", "r²SCAN+U single point with independent-particle optics (60 atoms, 54 k-points, 479 bands, k·p interpolation between the k-points, spin-polarised): 5.3 min on 16 vCPUs (AMD EPYC).", "r²SCAN+U single point with independent-particle optics (60 atoms, 54 k-points, 1 k-point for the optics, 88 empty bands, spin-polarised): 3.5 min on 16 vCPUs (AMD EPYC).", "Together these used 4.9 vCPU-hours."]}}